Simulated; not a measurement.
{"formula": "AgSbF4", "space_group": "I4_1md", "property": "band gap under pressure", "method": {"name": "r²SCAN, from cells of slightly less and more volume with the shape and atoms relaxed, at 0 K", "program": "dft", "known_error": "In our tests of r²SCAN on nine mostly stiff crystals without moments, the gap's dE/d ln V was on average 1.0 eV from the measured one and its dE/dP 7 meV per GPa, though a soft crystal's error per GPa can be many times that."}, "notes": ["The slopes leave out spin–orbit coupling, which can change them.", "The remaining notes are on the crystal's structure and ground state.", "r²SCAN puts Cu's and Ag's filled d levels too high, so such a compound's gap is typically 1 to 2 eV too narrow, and can close."], "caution": "Some of these results are doubtful; see the notes after them.", "structure": {"cell": {"a": 8.465, "c": 6.183}, "sites": [["Ag", "4a", 0, 0, 0], ["Sb", "4a", 0, 0, 0.4408], ["F", "8b", 0, 0.2385, 0.4941], ["F", "8b", 0, 0.3442, 0.928]], "relaxed_in": "r²SCAN", "starting_structure": "a calculated one from the Alexandria database"}, "values": {"gap_slope_with_pressure_meV_per_GPa": -89.9, "gap_slope_with_log_volume_eV": 2.93, "least_direct_gap_slope_with_log_volume_eV": 1.79, "hydrostatic_bulk_modulus_GPa": 32.6}, "ground_state": {"method": "r²SCAN", "program": "dft", "energy_above_hull_meV_per_atom": 102, "band_gap_eV": 2.67, "band_gap_with_spin_orbit_eV": 2.66, "magnetic_order": "none"}, "notes_on_the_results": {"notes": ["With 2% less and more volume (steps of 0.02 in ln V), and the shape and atoms relaxed, the pressure changes by +0.70 and −0.60 GPa, which is a bulk modulus of 32.6 GPa. Each 1% of volume changes a by 0.44% and c by 0.12%.", "The r²SCAN gap changes by −60 meV when squeezed and by +57 meV when stretched, so dE/d ln V is 2.93 eV and dE/dP is −89.9 meV per GPa.", "The least direct gap changes by −37 meV when squeezed and by +35 meV when stretched, so its dE/d ln V is 1.79 eV and its dE/dP is −54.9 meV per GPa.", "A small strain leads to a lower energy, so the structure may be unstable, and these results are for it with its symmetry kept."]}, "run_times": {"this_property": ["r²SCAN relaxation in a fixed cell, 5 runs (12 atoms, 192 k-points): from 6 s (1 step) to 14 s (5 steps) on 16 vCPUs (AMD EPYC), summing to 47 s.", "r²SCAN single point with band energies, 3 runs (12 atoms, 45 k-points, bands at 28 k-points): 12 to 13 s each on 4 vCPUs (Intel Xeon), summing to 37 s.", "Together these used 15 vCPU-minutes."]}}